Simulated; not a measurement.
{"formula": "CdZnSe2", "space_group": "Pmn2_1", "property": "point defect", "of": {"defect": "Se on Cd's site"}, "method": {"name": "HSE06 supercell at one k-point, with the atoms held where r²SCAN+rVV10 left them after a search in PBEsol, and corrected for its size", "program": "VASP 6.6.1, with our DFT code for the band gap and the permittivities, and pydefect 0.10.1 for the correction", "known_error": "This sort of defect wasn't checked systematically, but donors' levels deeper than 0.1 eV were 0.3 eV from measured ones on average, and anion vacancies' 0.5 eV."}, "notes": ["Charges from +4 to −2 were calculated, in a supercell of 48 atoms whose images lie 9.9 Å apart. There, at one mean-value k-point, away from Γ, VASP relaxed 29 defect structures with PBEsol, and then, with r²SCAN+rVV10, the best at each charge that the defect held. A relaxation stops, often at its first step in the second functional, once it is predicted to gain under 4 meV more in the first or 8 meV in the second, and that gain is counted. One that runs out of steps may have up to 50 meV left. The size correction (after Kumagai and Oba) uses a static permittivity of 9.4 to 9.8 by axis.", "Only the nearest neighbours are listed, so longer bonds may be left out.", "The remaining notes are on the crystal's structure and ground state.", "The gap in r²SCAN+rVV10 is typically 20 to 30% too narrow, by our tests."], "caution": "Some of these results are doubtful; see the notes after them.", "structure": {"cell": {"a": 4.119, "b": 7.26, "c": 6.751}, "sites": [["Cd", "2a", 0, 0.0935, 0], ["Zn", "2a", 0, 0.4228, 0.4973], ["Se", "2a", 0, 0.1042, 0.6106], ["Se", "2a", 0, 0.4351, 0.1325]], "relaxed_in": "r²SCAN+rVV10", "starting_structure": "a calculated one from the Alexandria database"}, "values": {"host_band_gap_eV": 1.85, "stable_charges": [2, 1, 0, -2], "transition_levels": [{"charges": "+2/+1", "above_valence_band_eV": 0.15, "below_conduction_band_eV": 1.7}, {"charges": "+1/0", "above_valence_band_eV": 0.33, "below_conduction_band_eV": 1.52}, {"charges": "0/-2", "above_valence_band_eV": 1.67, "below_conduction_band_eV": 0.18}]}, "ground_state": {"method": "r²SCAN+rVV10", "program": "our DFT code", "energy_above_hull_meV_per_atom": 17, "magnetic_order": "none"}, "notes_on_the_results": {"notes": ["VASP then ran HSE06 on five of the defect's structures and on the perfect cell, with the atoms held. Those are the states that were stable in r²SCAN or might become so, and the hybrid hasn't tested any other charge. The valence-band top is the perfect cell's highest level, moved by r²SCAN's step from its k-point to the true top, and the gap of 1.8 eV is HSE06's by our DFT code.", "As the Fermi level rises through the gap, the defect's charge goes from +2 to +1, then 0, then −2. (+2/+1) lies 0.15 eV above the valence-band top and 1.70 eV below the conduction-band bottom. (+1/0) lies 0.33 eV above the valence-band top and 1.52 eV below the conduction-band bottom. (0/−2) lies 1.67 eV above the valence-band top and 0.18 eV below the conduction-band bottom. It takes more than one electron at once (negative U), and there the charge −1 lies 0.13 eV higher.", "Counting from the valence-band top, the study from r²SCAN+rVV10's energies, in the same gap, has (+2/+1) at 0.10 eV; (+1/0) at 0.35 eV; (0/−2) at 1.52 eV.", "At a charge of +2, it has 4 Se at 2.50 to 2.77 Å, where Cd had 4 Se at 2.63 Å. At a charge of +1, with one unpaired electron and 64% of the atoms' spin on two Se, it has 3 Se at 2.51 to 2.58 Å, where Cd had 4 Se at 2.63 Å (of which 1 Se is now 3.17 Å away), and lies 0.6 Å off the site. At a charge of 0, it has 3 Se at 2.52 to 2.59 Å, where Cd had 4 Se at 2.63 Å (of which 1 Se is now 3.56 Å away), and lies 1.0 Å off the site. At a charge of −2, it has 2 Se at 2.43 to 2.91 Å and 1 Zn at 2.44 Å, where Cd had 4 Se at 2.63 Å (of which 2 Se are now 3.48 to 3.63 Å away), and lies 1.7 Å off the site, and one Se atom has moved 0.9 Å away from the defect's site.", "That near the valence-band top, and at so high a charge, (+2/+1) may not lie in the gap at all, given the error of the correction for the cell's size. That near the conduction-band bottom, and at so high a charge, (0/−2) may not lie in the gap at all, given the error of the correction for the cell's size.", "The charge +1 is stable by only 0.09 eV, which is within this method's error, so it may not be stable at all.", "The remaining notes are on the crystal's structure and ground state.", "Another structure of this formula, one built by analogy in space group I-42d, lies 13 meV per atom below the crystal."]}, "run_times": {"this_property": ["Our DFT code, r²SCAN single point, 2 runs (8 atoms): 6 s (54 k-points) and 13 s (180 k-points) on 4 vCPUs (AMD EPYC).", "Our DFT code, r²SCAN single point with band energies, 3 runs (8 atoms): from 7 s (54 k-points, bands at 4 k-points) to 16 s (108 k-points, bands at 4 k-points) on 4 vCPUs (AMD EPYC), summing to 36 s.", "Our DFT code, HSE06 single point (8 atoms, 108 k-points): 83 s on 16 vCPUs (AMD EPYC).", "Our DFT code, r²SCAN DFPT Γ-point phonons, permittivity and Born charges with their ground state (8 atoms, 128 k-points, further k-points of its own for the field's response): 2.5 min on 16 vCPUs (AMD EPYC).", "pydefect, finite-size charge corrections, 31 runs: 2 s each on 4 vCPUs (AMD EPYC), summing to 62 s.", "Its runs, timed or not, include those on the perfect crystal, and the semilocal search for the defect's structures."]}}